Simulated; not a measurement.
{"formula": "Sc2Au2Zn", "space_group": "P4/mbm", "property": "orbital make-up of the electronic states", "method": {"name": "r²SCAN, with Löwdin's projections of the states", "program": "our DFT code", "known_error": "In our tests on 61 crystals, our DFT code and VASP agreed within 0.05 eV on a centre and 1 point on a share nine times in ten, but another choice of orbitals often changes a share by 10 to 60% of itself, and typically moves a centre by 0.1 eV, or by 0.3 for an early metal's d and 0.7 for a metal's p."}, "notes": ["Our DFT code projects the states on free atoms' orbitals, made orthogonal by Löwdin's method, and our own script averages over energy, so counts and shares are approximate.", "A shell's centre is the mean energy of the middle 80% of its filled states, over all its element's atoms, and its marks are the means around their 10% and 90% points. Its count includes its share of the bonds, so a formally empty shell has one too.", "In our tests against measurement (in arXiv:1505.05245 and arXiv:2007.11150), r²SCAN put the d states of Zn and Cd 1.6 to 3.2 eV too high.", "Energies are from the Fermi level, and states are counted down to −12 eV, or −17 for Sc 3d and Zn 3d. A shell may have gaps between its marks, so its centre is a mean and needn't be a level. Weight in a distant band can pull a mark far out, and the centre too.", "Densities of states are of both spins, and are converged to about 5%, except beside narrow peaks and in dips. Those at the Fermi level are averaged over about 0.1 eV, so beside a steep edge they take in its tail.", "The rest of the states lies in shells that aren't named, such as most elements' outer s, or in no orbital, as between the atoms. Most metals' empty p shells aren't projected on, so their neighbours' counts and shares take in part of that weight.", "The d shell of Sc is wide enough to take in part of the neighbours' states, so its weight in the filled states and at the Fermi level can be too high.", "These states are calculated without spin–orbit coupling, which would split Au 5d."], "structure": {"cell": {"a": 7.441, "c": 3.505}, "sites": [["Sc", "4g", 0.166, 0.666, 0], ["Au", "4h", 0.3644, 0.8644, 0.5], ["Zn", "2b", 0, 0, 0.5]], "relaxed_in": "r²SCAN", "starting_structure": "a calculated one from the Alexandria database"}, "values": {"filled_shells": {"Sc 3d": {"electrons_per_atom": 2.0, "centre_eV": -2.26, "lower_mark_eV": -6.0, "upper_mark_eV": -0.2}, "Au 5d": {"electrons_per_atom": 9.6, "centre_eV": -5.37, "lower_mark_eV": -6.3, "upper_mark_eV": -4.3}, "Zn 3d": {"electrons_per_atom": 10.0, "centre_eV": -7.19, "lower_mark_eV": -7.3, "upper_mark_eV": -6.8}}, "states_at_the_fermi_level_per_eV_per_atom": 0.8, "mean_states_per_eV_per_atom_in_ranges_from_the_fermi_level": {"−1.5 to 0 eV": 0.5, "−0.3 to 0 eV": 0.74, "0 to 0.3 eV": 0.69, "0 to 1.5 eV": 0.71}, "shares_at_the_fermi_level_percent": {"Sc 3d": 64, "Au 5d": 4, "the rest": 32}, "states_at_the_fermi_level_per_eV_per_atom_of_its_element": {"Sc 3d": 1.27, "Au 5d": 0.074, "Zn 3d": 0.008}}, "ground_state": {"method": "r²SCAN", "program": "our DFT code", "energy_above_hull_meV_per_atom": 73, "magnetic_order": "none"}, "notes_on_the_results": {"notes": ["Within 1.5 eV of the Fermi level the density of states, per eV and atom and averaged over about 0.1 eV, is highest (1.12) at +1.35 eV. Within 1.5 eV of the Fermi level it is lowest (0.23) at −1.35 eV."]}, "run_times": {"this_property": ["Our DFT code, r²SCAN single point with density of states (10 atoms, 250 k-points, 1,539-point k-mesh for the density of states): 14 s on 16 vCPUs (AMD EPYC)."]}}